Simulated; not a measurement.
{"formula": "K2Cr2USe6", "space_group": "C2/m", "property": "effective masses", "method": {"name": "r²SCAN+rVV10 without spin–orbit coupling or phonons, as the bare bands' conductivity masses, averaged over each edge's carriers at 300 K", "program": "The DFT code and BoltzTraP2 26.3.1", "known_error": "We have no test on magnets or on bands as narrow as its holes', whose masses depend strongly on the functional, and whose real carriers often hop as small polarons."}, "notes": ["A carrier's mass is the harmonic mean over directions.", "The distance to the next band is the least at one k-point, among the states within 0.1 eV of the edge.", "A density-of-states mass is that of one band with both spins which would hold as many carriers.", "The moments are held in their order, which a real crystal may have lost at 300 K. Another order, even of nearly the same energy, can halve or double a heavy mass.", "In reality an actinide's 5f bands are much changed by spin–orbit coupling and by correlation, which are left out, so the figures for any edge that is made of them are only a rough guide.", "Coordinates of k are in the reciprocal axes of the conventional cell.", "The remaining notes are on the crystal's structure and ground state.", "A partly filled 5f shell has several states in r²SCAN, and a calculation can end in one that is up to 0.1 eV per atom above the lowest, with another gap and another ranking of the magnetic orders.", "The ground state's moments on uranium are the spins alone, without the orbital moments that spin–orbit coupling brings. The real moments on uranium, and their order, may be quite different, or they may vanish.", "r²SCAN puts the filled 5f levels of uranium too high and the empty ones too low, so the real gap may be much wider than r²SCAN's.", "The ground state's two gaps alone don't show whether spin–orbit coupling has inverted the bands.", "r²SCAN+rVV10 can choose the wrong magnetic order, or give one to a crystal that really has none."], "caution": "Some of these results are doubtful; see the notes after them.", "structure": {"cell": {"a": 6.603, "b": 11.515, "c": 7.998, "beta": 104.79}, "sites": [["K", "4g", 0, 0.1594, 0], ["Cr", "4h", 0, 0.3321, 0.5], ["U", "2c", 0, 0, 0.5], ["Se", "4i", 0.3038, 0, 0.3088], ["Se", "8j", 0.2408, 0.1799, 0.6907]], "relaxed_in": "r²SCAN+rVV10", "starting_structure": "a calculated one from the Alexandria database"}, "values": {"electron_mass_mₑ": 1.1, "electron_masses_by_direction_mₑ": {"along a": 0.75, "along b": 0.85, "normal to the ab plane": 7.2}, "electron_density_of_states_mass_mₑ": 1.4, "effective_density_of_conduction_states_at_300_K_per_cm3": 4.3e+19, "conduction_bottom_at": "near k = (0.64, 0, −0.19)", "distance_to_the_next_conduction_band_of_its_spin_eV": 0.44, "distance_to_the_conduction_bottom_of_the_other_spin_eV": 1.11, "hole_mass_mₑ": 5.5, "hole_masses_by_direction_mₑ": {"along a": 2.2, "along b": 14, "normal to the ab plane": 46}, "hole_density_of_states_mass_mₑ": 5.5, "effective_density_of_valence_states_at_300_K_per_cm3": 3.3e+20, "valence_top_at": "near k = (0.53, 0, −0.17)", "distance_to_the_next_valence_band_of_its_spin_eV": 0.0, "distance_to_the_valence_top_of_the_other_spin_eV": 0.79}, "ground_state": {"method": "r²SCAN+rVV10", "program": "dft", "energy_above_hull_meV_per_atom": 22, "magnetic_order": "ferromagnetic", "kind_of_order_is_decided_in_this_method": false}, "notes_on_the_results": {"notes": ["HSE06 puts the valence top at Γ, so the holes' masses may differ from these.", "The gap of these bands, 0.34 eV, is well under HSE06's, 1.56, so their edges may be other states than the real ones, or have other shapes.", "The real crystal may be a metal, without these band edges.", "The remaining notes are on the crystal's structure and ground state.", "The magnetic order is undecided, since the lowest states are too close to rank with confidence."]}, "run_times": {"this_property": ["r²SCAN+rVV10 single point with band energies, 6 runs (11 atoms, 160 k-points, spin-polarised): from 34 s (bands at 1 k-point) to 1.8 min (bands at 252 k-points) on 16 vCPUs (Intel Xeon), summing to 7.8 min.", "BoltzTraP2, band interpolation and Boltzmann transport (11 atoms, 4 bands, 550 irreducible k-points): 7 s on 4 vCPUs (AMD EPYC).", "Together these used 2.1 vCPU-hours."]}}